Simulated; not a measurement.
{"formula": "PtSnS", "space_group": "Pca2_1", "property": "dielectric response", "method": {"name": "r²SCAN perturbation theory, at 0 K", "program": "dft", "known_error": "In our tests against measurements, in r²SCAN, electronic permittivities over 5, in transition metals' compounds, were typically 16% too high (12 crystals), and static ones from 20 to 40 were 16% off (20, mostly measured at room temperature)."}, "notes": ["In our tests on crystals that have gaps under 1.5 eV and no Pb or Bi, the electronic permittivity was up to 40% off.", "The indices and the reflectance, at normal incidence, hold well below the gap and above the vibrations, and the polarisability is by Clausius and Mossotti's relation. A single permittivity is a mean over directions, and the single index and the reflectance follow from the mean electronic permittivity. The principal indices are listed lowest first, and the birefringence is their spread.", "Tensors have x along a and y in the plane of a and b, and a Born tensor is that of the atom at its site's listed position, with a row for each direction of the field.", "The listed frequencies are harmonic, at Γ and transverse, with each degenerate set given once. Stability away from Γ wasn't calculated.", "The static permittivity is for a cell that keeps its shape, so it leaves out any part from a piezoelectric strain.", "The values leave out spin–orbit coupling."], "caution": "Some of these results are doubtful; see the notes after them.", "structure": {"cell": {"a": 6.165, "b": 6.174, "c": 6.144}, "sites": [["Pt", "4a", 0.0072, 0.2359, 0], ["Sn", "4a", 0.1163, 0.6334, 0.1131], ["S", "4a", 0.1196, 0.1277, 0.3787]], "relaxed_in": "r²SCAN", "starting_structure": "a calculated one from the Open Quantum Materials Database"}, "values": {"static_permittivity": 23.3, "electronic_permittivity": 16.9, "ionic_permittivity": 6.36, "refractive_index": 4.12, "principal_refractive_indices": [4.073, 4.111, 4.165], "birefringence": 0.093, "reflectance_below_the_gap": 0.371, "electronic_polarisability_Å3_per_formula_unit": 11.7, "static_permittivity_tensor": [[23.5, 0, 0], [0, 21.0, 0], [0, 0, 25.5]], "electronic_permittivity_tensor": [[16.9, 0, 0], [0, 16.6, 0], [0, 0, 17.4]], "born_charges_e": [{"site": "Pt", "mean": -2.13, "tensor": [[-2.13, -0.09, 0.54], [-0.37, -2.29, 0.49], [0.46, 0.8, -1.98]]}, {"site": "Sn", "mean": 3.72, "tensor": [[3.75, 0.15, 0.2], [-0.12, 3.6, -0.21], [0.04, -0.01, 3.8]]}, {"site": "S", "mean": -1.58, "tensor": [[-1.62, -0.7, -0.04], [-0.31, -1.31, 0.14], [-0.33, 0.64, -1.82]]}], "infrared_active_frequencies_cm-1": [88, 88, 92, 125, 127, 128, 152, 153, 155, 173, 175, 180, 184, 208, 209, 248, 262, 262, 262, 290, 290, 313, 327, 330], "permittivity_that_each_adds": [0.29, 0.6, 0.32, 0.0, 0.0, 0.01, 0.25, 0.32, 0.37, 1.16, 1.2, 0.39, 0.02, 0.73, 0.1, 0.11, 0.1, 0.01, 0.19, 0.0, 0.12, 0.02, 0.04, 0.01], "other_optical_frequencies_cm-1": [91, 95, 100, 150, 187, 211, 271, 287, 328], "highest_polar_longitudinal_frequency_cm-1": 330}, "ground_state": {"method": "r²SCAN", "program": "dft", "energy_above_hull_meV_per_atom": 0, "magnetic_order": "none"}, "notes_on_the_results": {"notes": ["The k-mesh may be coarse for the vibrations. It wasn't refined further, since a small error in their forces would change the static permittivity by under 4%.", "The least direct gap is only 0.96 eV in r²SCAN, whose gaps are usually too narrow, so the electronic permittivity and the figures that follow from it may be too large. In our tests r²SCAN's ε∞ was 7% above measurement in GaAs, but 29% in Cu₂O, whose band edge has d states.", "Of the 6.36 that the ions add to the mean permittivity, 1.20 comes from the vibration at 175 cm⁻¹ (kinetic energy 73% Sn and 21% Pt), 1.16 from that at 173 cm⁻¹ (72% Sn and 19% Pt) and 0.73 from that at 208 cm⁻¹ (69% Sn and 30% Pt). The lowest vibration that adds 0.1 or more is at 88 cm⁻¹ (58% Pt and 39% Sn), and adds 0.29. The polar vibrations' mean frequency, weighted by what each adds and taken over inverse squares, is 143 cm⁻¹.", "The lowest optical vibration's kinetic energy is 58% Pt and 39% Sn, and the highest one's 94% S.", "The remaining notes are on the crystal's structure and ground state.", "At its size, the gap in r²SCAN is typically 20 to 40% too narrow, by our tests, and can be under half the real one."]}, "run_times": {"this_property": ["r²SCAN DFPT Γ-point phonons, permittivity and Born charges with their ground state (12 atoms, 96 k-points, 8×8×8 k-mesh for the density and further k-points of its own for the field's response): 2.3 min on 16 vCPUs (AMD EPYC)."]}}